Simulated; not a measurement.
{"material": "amorphous SiO₂/largely crystalline HfO₂ with an oxide layer of 50% La and 50% Sm", "family": "dipole layers between amorphous silica and largely crystalline hafnia", "design": {"dopant": "La", "codopant": "Sm", "share": 50}, "added_cations_1e14_per_cm2": {"La": 3.63, "Sm": 3.63}, "method": "Learned potentials made this structure. NEP89 quenched the two films, and PET-MAD relaxed them, and then, with every mass set to 25 u, melted the middle of the stack at 5000 K, held it at 3200 K for 4.5 ps, cooled it to 1400 K in 9 ps and then to 100 K, and relaxed it. r²SCAN in our DFT code at 500 eV (PAW, Γ point, dipole correction) then relaxed it for up to 12 steps, towards 0.12 eV/Å. Atoms tagged 0 stayed where the potentials put them, and those tagged 2 moved as one body. The undoped stacks' and crystalline oxides' values were calculated beforehand in our DFT code, with the same PAW files. A threshold shift is the vacuum step of a blank, which is the same stack with a layer of HfO₂, less this stack's. The learned potential is poor for open 4f shells, so it melted Y in place of Sm, and only the DFT relaxation tells the two apart. There Sm is trivalent, with its 4f electrons held in the core, so their levels are left out of the gap.", "check_against_measurements": "This method missed its check: for six elements, differences between mean shifts were 0.32 V off, where 0.25 was allowed and predicting no change gives 0.44. That supports a large change's direction, and not its size. The other quantities are unchecked. No measured shift was compared for Sm.", "limits": "There is no silicon channel, gate metal or fixed charge, and the layer was put at the interface by hand. The potentials have no explicit long-range electrostatics. PET-MAD's energies favour large dipoles more than r²SCAN's do, so it probably exaggerates differences between layers. The slab's free faces can set its gap. The melt's height is fixed by an assumed volume for each oxide, which the added thickness mostly repeats.", "note": "This is one small glass. Its step scatters from glass to glass by 0.6 to 1.2 V, depending on the layer, so only the mean of many is a prediction. A state's shares are as our DFT code divides it among the atoms, and another division would give other shares.", "caution": "Some of these results are doubtful; see the notes after them.", "zero_of_the_shifts": "The blank only adds HfO₂ to HfO₂, which should shift nothing, yet its vacuum step lies 0.26 ± 0.05 V from that of the stack with no layer, for an unknown cause. So the zero of these shifts is unsure by about that much, and those from the blank were mostly more negative than the measured ones.", "threshold_shift_of_all_cells_V": {"mean": -0.546, "standard_error": 0.072, "cells": 128, "mean_from_the_stack_with_no_layer": -0.282}, "r2SCAN": {"vacuum_step_hafnia_less_silica_eV": 0.082, "slab_gap_eV": 3.943, "highest_filled_state_shares": {"O": 0.95, "Si": 0.0, "Hf": 0.05, "La": 0.0, "Sm": 0.0}, "lowest_empty_state_shares": {"O": 0.37, "Si": 0.06, "Hf": 0.01, "La": 0.54, "Sm": 0.02}, "threshold_shift_V": -1.51, "largest_force_left_eV_per_angstrom": 0.104, "dopants": {"La": {"effective_coordination_number": 4.91, "oxygen_bond_angstrom": 2.411, "share_of_its_oxygens_on_Si": 0.65, "share_of_its_oxygens_on_Hf": 0.35}, "Sm": {"effective_coordination_number": 5.67, "oxygen_bond_angstrom": 2.329, "share_of_its_oxygens_on_Si": 0.32, "share_of_its_oxygens_on_Hf": 0.68}}, "Si_O_Si_bridges": 42, "oxygens_on_one_Si": 12, "O_O_bonds": 0}, "structure_from_the_learned_potentials": {"cell_angstrom": [10.5, 10.5, 30.0], "elements": "O Si Si Si O O O Si O O O Si Si O Si O Si Si Si O Si O O Si O O O Si Si O O O O O Si O O Si O O Si O O O O Si O O Si O O O O Si O Si O O O Si Si O O Si O O O O O O O O O O O O O O O Hf O O O Hf O O O Hf O O Hf O Hf O O O O Hf O O O Hf O O Hf O O Hf Hf Hf O O O Hf O Hf O O O O O Hf Hf Hf Hf O O O Hf Hf O O Hf O O O Hf Hf Hf O Hf O O O O La O O O O O La O Sm La Sm Sm O La O O O O Sm", "tags": "00111100000110111001000110100110001110100111110011010100111110001101111012212111111212121221211121122221122121122121221212122111122212221121222111111111111111111111", "positions_angstrom": [[3.377, 3.662, 6.15], [4.443, 4.417, 7.134], [6.86, 6.187, 9.319], [3.671, 0.4, 12.735], [7.457, 6.482, 13.553], [2.6, 7.439, 12.092], [4.053, 10.207, 8.599], [3.452, 9.07, 7.596], [10.32, 10.194, 5.964], [0.429, 7.787, 7.247], [9.6, 4.135, 7.462], [6.627, 0.314, 13.582], [4.675, 9.926, 10.093], [0.727, 4.237, 5.506], [4.827, 2.396, 14.334], [5.078, 10.214, 13.323], [0.973, 7.263, 11.732], [1.226, 7.245, 8.595], [0.24, 4.218, 8.58], [5.187, 6.557, 12.369], [5.361, 7.169, 7.078], [0.87, 9.965, 8.419], [9.397, 2.346, 5.473], [2.569, 6.55, 16.107], [0.859, 1.257, 10.218], [4.699, 8.564, 6.692], [7.645, 0.269, 12.25], [9.644, 3.925, 5.875], [10.428, 0.563, 9.094], [0.121, 8.388, 12.559], [8.967, 0.266, 9.892], [4.219, 6.012, 7.011], [7.773, 5.666, 8.106], [6.551, 6.678, 6.086], [0.847, 2.733, 10.915], [4.786, 3.293, 11.068], [10.302, 3.634, 10.018], [0.819, 9.331, 6.919], [3.714, 1.986, 13.17], [2.749, 7.837, 8.434], [1.814, 3.294, 6.353], [7.353, 6.751, 10.771], [3.778, 0.306, 11.127], [7.321, 10.022, 14.759], [4.403, 1.598, 15.668], [3.985, 7.069, 11.363], [6.019, 4.172, 6.741], [0.948, 5.666, 8.692], [7.552, 0.664, 10.646], [6.244, 10.379, 10.073], [9.992, 1.498, 7.84], [0.529, 5.828, 12.329], [1.41, 1.772, 5.943], [3.693, 4.135, 10.19], [2.364, 9.515, 6.468], [7.235, 5.285, 6.596], [5.394, 4.784, 17.167], [2.296, 3.519, 10.753], [0.791, 7.652, 10.131], [6.368, 3.597, 10.868], [6.775, 6.101, 12.179], [4.112, 3.984, 8.659], [5.928, 7.349, 8.606], [10.37, 1.303, 6.259], [6.291, 4.718, 9.704], [0.578, 2.562, 12.479], [1.483, 3.366, 7.951], [7.243, 2.274, 10.555], [4.542, 8.385, 10.601], [6.909, 4.46, 12.13], [3.674, 5.738, 10.477], [8.346, 4.826, 5.48], [0.583, 9.572, 19.234], [3.449, 5.428, 22.71], [10.448, 0.177, 22.706], [1.936, 2.953, 18.545], [6.948, 7.956, 22.519], [5.139, 1.546, 20.872], [7.054, 9.614, 18.943], [3.562, 7.995, 20.336], [5.305, 6.709, 20.902], [10.369, 1.546, 18.863], [8.817, 9.433, 20.639], [10.449, 3.954, 24.095], [5.271, 9.224, 20.645], [8.697, 2.661, 24.466], [9.782, 5.038, 16.295], [1.698, 1.291, 22.989], [1.759, 4.071, 20.885], [5.198, 7.913, 24.475], [3.449, 3.953, 24.092], [1.591, 0.052, 16.879], [5.2, 1.29, 22.989], [4.058, 7.009, 15.59], [1.73, 1.424, 20.796], [8.68, 1.963, 20.791], [3.447, 2.702, 22.506], [8.682, 0.42, 19.243], [3.834, 1.593, 18.605], [1.702, 5.101, 24.526], [3.448, 0.175, 22.703], [8.698, 6.546, 23.006], [1.698, 2.66, 24.46], [2.46, 5.298, 17.169], [0.81, 4.142, 17.192], [8.699, 10.357, 24.523], [10.449, 5.43, 22.714], [7.053, 8.178, 20.43], [10.447, 9.21, 24.102], [1.828, 0.699, 18.796], [1.722, 3.168, 15.682], [5.198, 2.659, 24.461], [10.441, 2.706, 22.508], [0.247, 8.973, 17.235], [5.199, 5.1, 24.525], [10.351, 7.998, 20.367], [10.439, 7.957, 22.52], [8.696, 7.914, 24.481], [5.21, 9.782, 17.221], [6.947, 2.704, 22.507], [7.602, 6.865, 16.179], [8.698, 1.294, 22.992], [6.757, 2.877, 20.361], [5.201, 6.542, 23.003], [6.95, 3.953, 24.094], [10.0, 7.422, 18.375], [10.176, 8.775, 15.257], [4.84, 3.972, 19.943], [5.205, 0.11, 19.157], [3.448, 9.209, 24.098], [6.95, 5.429, 22.711], [1.7, 10.356, 24.52], [0.161, 3.002, 20.313], [5.197, 10.356, 24.521], [1.696, 7.914, 24.473], [8.7, 5.102, 24.527], [5.418, 5.69, 19.021], [3.254, 2.899, 20.43], [6.949, 9.208, 24.101], [10.127, 4.339, 18.924], [1.699, 6.543, 23.003], [6.949, 0.176, 22.706], [3.446, 7.954, 22.518], [8.712, 6.817, 20.824], [6.914, 1.553, 18.89], [2.034, 4.129, 13.583], [9.044, 10.094, 17.384], [2.423, 10.242, 13.508], [3.222, 9.73, 19.305], [1.684, 7.237, 20.806], [4.599, 3.981, 14.581], [9.676, 6.62, 14.492], [3.883, 6.901, 18.759], [8.58, 5.758, 18.13], [0.055, 10.281, 13.631], [3.775, 3.222, 17.014], [5.854, 5.834, 15.298], [1.952, 7.917, 16.709], [3.528, 9.641, 15.836], [1.646, 6.055, 14.858], [6.303, 1.92, 13.813], [7.266, 4.524, 19.432], [6.86, 7.098, 18.71], [7.228, 8.981, 16.784]]}, "structure_after_r2SCAN": {"cell_angstrom": [10.5, 10.5, 30.0], "elements": "O Si Si Si O O O Si O O O Si Si O Si O Si Si Si O Si O O Si O O O Si Si O O O O O Si O O Si O O Si O O O O Si O O Si O O O O Si O Si O O O Si Si O O Si O O O O O O O O O O O O O O O Hf O O O Hf O O O Hf O O Hf O Hf O O O O Hf O O O Hf O O Hf O O Hf Hf Hf O O O Hf O Hf O O O O O Hf Hf Hf Hf O O O Hf Hf O O Hf O O O Hf Hf Hf O Hf O O O O La O O O O O La O Sm La Sm Sm O La O O O O Sm", "tags": "00111100000110111001000110100110001110100111110011010100111110001101111012212111111212121221211121122221122121122121221212122111122212221121222111111111111111111111", "positions_angstrom": [[3.377, 3.662, 6.15], [4.443, 4.417, 7.134], [6.905, 6.252, 9.3], [3.843, 0.731, 12.735], [7.773, 6.721, 13.376], [2.725, 7.546, 12.025], [4.053, 10.207, 8.599], [3.452, 9.07, 7.596], [10.32, 10.194, 5.964], [0.429, 7.787, 7.247], [9.6, 4.135, 7.462], [6.789, 0.714, 13.503], [4.723, 10.05, 10.087], [0.727, 4.237, 5.506], [5.055, 2.854, 14.232], [5.253, 10.575, 13.33], [1.085, 7.436, 11.72], [1.226, 7.245, 8.595], [0.24, 4.218, 8.58], [5.403, 6.714, 12.29], [5.361, 7.169, 7.078], [0.87, 9.965, 8.419], [9.397, 2.346, 5.473], [2.842, 7.189, 15.922], [0.86, 1.285, 10.222], [4.699, 8.564, 6.692], [7.726, 0.493, 12.152], [9.644, 3.925, 5.875], [10.428, 0.563, 9.094], [0.324, 8.643, 12.507], [8.973, 0.284, 9.843], [4.219, 6.012, 7.011], [7.773, 5.666, 8.106], [6.551, 6.678, 6.086], [0.931, 2.777, 10.915], [4.892, 3.377, 11.08], [10.345, 3.65, 10.033], [0.819, 9.331, 6.919], [3.867, 2.323, 13.185], [2.749, 7.837, 8.434], [1.814, 3.294, 6.353], [7.539, 6.859, 10.654], [3.904, 0.504, 11.126], [7.547, 10.544, 14.697], [4.78, 2.13, 15.636], [4.124, 7.171, 11.338], [6.019, 4.172, 6.741], [0.948, 5.666, 8.692], [7.586, 0.798, 10.556], [6.283, 10.515, 9.986], [9.992, 1.498, 7.84], [0.598, 6.035, 12.36], [1.41, 1.772, 5.943], [3.778, 4.194, 10.207], [2.364, 9.515, 6.468], [7.235, 5.285, 6.596], [5.883, 5.542, 17.12], [2.367, 3.568, 10.723], [0.814, 7.703, 10.111], [6.463, 3.713, 10.858], [7.001, 6.248, 12.087], [4.112, 3.984, 8.659], [5.928, 7.349, 8.606], [10.37, 1.303, 6.259], [6.259, 4.84, 9.714], [0.693, 2.624, 12.485], [1.483, 3.366, 7.951], [7.324, 2.413, 10.42], [4.634, 8.512, 10.585], [7.101, 4.606, 12.05], [3.768, 5.798, 10.511], [8.346, 4.826, 5.48], [0.984, 10.363, 19.191], [3.903, 6.276, 22.684], [10.902, 1.025, 22.681], [2.412, 3.707, 18.542], [7.402, 8.803, 22.493], [5.588, 2.36, 20.85], [7.524, 10.431, 18.97], [3.995, 8.767, 20.307], [5.749, 7.486, 20.852], [10.827, 2.376, 18.803], [9.276, 10.24, 20.631], [10.903, 4.802, 24.069], [5.71, 9.997, 20.622], [9.151, 3.508, 24.441], [10.182, 5.587, 16.231], [2.153, 2.138, 22.963], [2.222, 4.864, 20.85], [5.652, 8.76, 24.449], [3.903, 4.8, 24.066], [2.035, 0.731, 16.876], [5.654, 2.137, 22.963], [4.327, 7.701, 15.443], [2.164, 2.219, 20.766], [9.127, 2.757, 20.758], [3.901, 3.549, 22.48], [9.146, 1.229, 19.22], [4.262, 2.296, 18.606], [2.156, 5.948, 24.5], [3.903, 1.022, 22.678], [9.153, 7.394, 22.98], [2.152, 3.508, 24.434], [2.831, 5.971, 17.031], [1.214, 4.761, 17.19], [9.153, 11.205, 24.497], [10.904, 6.278, 22.688], [7.507, 8.967, 20.403], [10.902, 10.057, 24.076], [2.258, 1.452, 18.77], [2.049, 3.72, 15.676], [5.653, 3.507, 24.435], [10.895, 3.553, 22.482], [0.621, 9.746, 17.176], [5.653, 5.947, 24.499], [10.78, 8.804, 20.337], [10.894, 8.804, 22.494], [9.15, 8.762, 24.455], [5.641, 10.468, 17.273], [7.401, 3.551, 22.481], [8.003, 7.472, 16.013], [9.152, 2.141, 22.966], [7.191, 3.657, 20.332], [5.655, 7.389, 22.977], [7.404, 4.8, 24.068], [10.323, 8.255, 18.331], [10.347, 9.426, 15.266], [5.24, 4.709, 19.732], [5.654, 0.863, 19.146], [3.903, 10.056, 24.072], [7.405, 6.276, 22.685], [2.154, 11.203, 24.494], [0.63, 3.794, 20.318], [5.652, 11.203, 24.495], [2.15, 8.761, 24.447], [9.155, 5.949, 24.501], [5.825, 6.498, 18.974], [3.707, 3.67, 20.404], [7.403, 10.055, 24.075], [10.608, 5.118, 18.918], [2.153, 7.39, 22.977], [7.404, 1.023, 22.681], [3.9, 8.801, 22.492], [9.147, 7.63, 20.8], [7.365, 2.365, 18.841], [2.123, 4.504, 13.59], [9.49, 10.947, 17.347], [2.609, 10.579, 13.509], [3.64, 10.475, 19.286], [2.12, 8.045, 20.782], [4.869, 4.449, 14.454], [9.918, 7.176, 14.507], [4.285, 7.688, 18.702], [8.978, 6.45, 18.066], [0.264, 10.698, 13.452], [4.265, 3.913, 16.995], [6.156, 6.468, 15.139], [2.178, 8.54, 16.518], [3.935, 10.219, 15.918], [1.966, 6.588, 14.696], [6.476, 2.33, 13.59], [7.663, 5.358, 19.518], [7.26, 7.921, 18.629], [7.707, 9.638, 16.797]]}, "notes_on_the_results": {"known_limit": "Where our DFT code holds a lanthanide's 4f shell in the core, it uses pslibrary's PAW files with an added f projector. That projector was set by agreement with VASP, so a repeat in VASP isn't wholly independent. "}, "run_times": ["melt and quench of 2 cells with the learned potential PET-MAD, 64 runs (164 atoms): 2,513 to 6,662 s each on 4 vCPUs (AMD EPYC, Intel Xeon).", "r²SCAN relaxation in our DFT code, 128 runs (164 atoms): 166 to 1,082 s each on 16 vCPUs (AMD EPYC, Intel Xeon).", "HSE06 single point in our DFT code, 4 runs (164 atoms): 564 to 1,004 s each on 16 vCPUs (AMD EPYC, Intel Xeon)."]}